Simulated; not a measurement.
{"formula": "Ba6Mg11F34", "space_group": "P-1", "property": "spin–orbit splittings at the band edges", "method": {"name": "r²SCAN with spin–orbit coupling", "program": "dft", "known_error": "In our tests on 11 semiconductors with no atom heavier than tellurium, r²SCAN's split-off energies were typically 5% under the measured ones (in Carrier and Wei, arXiv:cond-mat/0403409), while its gaps are usually too narrow, and its spin splittings have had only one test against measurement (Sakano et al., arXiv:1205.3005)."}, "notes": ["The bands, and so the gap, were made self-consistent with spin–orbit coupling, with no atom moved.", "The crystal has an inversion, which with time reversal keeps every level twofold, so no band's spins are split.", "Coordinates of k are in the reciprocal axes of the conventional cell.", "The remaining notes are on the crystal's structure and ground state.", "The gap of a halide in r²SCAN is typically 25 to 35% too narrow, by our tests."], "values": {"r²SCAN_gap_without_the_coupling_eV": 7.74, "r²SCAN_gap_with_the_coupling_eV": 7.74, "valence_top_at": "zone-boundary point k = (0.5, 0.5, 0.5)", "conduction_bottom_at": "Γ", "valence_spin_splitting_meV": 0, "valence_spin_splitting_coefficient_α_eV_Å": 0, "conduction_spin_splitting_meV": 0, "conduction_spin_splitting_coefficient_α_eV_Å": 0}, "structure": {"cell": {"a": 7.495, "b": 9.895, "c": 10.016, "alpha": 81.48, "beta": 72.27, "gamma": 71.82}, "sites": [["Ba", "2i", 0.212, 0.6358, 0.8444], ["Ba", "2i", 0.3257, 0.3454, 0.5314], ["Ba", "2i", 0.3615, 0.0959, 0.2305], ["Mg", "1a", 0, 0, 0], ["Mg", "2i", 0.1071, 0.7504, 0.5103], ["Mg", "2i", 0.1836, 0.4877, 0.2076], ["Mg", "2i", 0.1905, 0.0043, 0.6848], ["Mg", "2i", 0.2696, 0.2549, 0.8918], ["Mg", "2i", 0.3036, 0.7525, 0.1997], ["F", "2i", 0.0512, 0.371, 0.3601], ["F", "2i", 0.0554, 0.8641, 0.6704], ["F", "2i", 0.0603, 0.8926, 0.174], ["F", "2i", 0.0729, 0.4016, 0.8172], ["F", "2i", 0.1164, 0.1445, 0.0257], ["F", "2i", 0.1424, 0.1367, 0.5258], ["F", "2i", 0.156, 0.6266, 0.3492], ["F", "2i", 0.1999, 0.3719, 0.0569], ["F", "2i", 0.2401, 0.8968, 0.8666], ["F", "2i", 0.2648, 0.8539, 0.3647], ["F", "2i", 0.3072, 0.62, 0.0754], ["F", "2i", 0.3209, 0.1349, 0.7346], ["F", "2i", 0.3283, 0.6127, 0.5662], ["F", "2i", 0.42, 0.3602, 0.245], ["F", "2i", 0.4429, 0.3681, 0.7693], ["F", "2i", 0.4443, 0.882, 0.5967], ["F", "2i", 0.4785, 0.8619, 0.0719]], "relaxed_in": "r²SCAN", "starting_structure": "a measured one from the Crystallography Open Database"}, "ground_state": {"method": "r²SCAN", "program": "dft", "energy_above_hull_meV_per_atom": 2, "magnetic_order": "none"}, "notes_on_the_results": {"notes": ["Without the coupling, neither edge is a threefold level that lies clear of the other bands, so no split-off energy is given."]}, "run_times": {"this_property": ["r²SCAN+SOC single point with band energies (51 atoms, 18 k-points, with a search for the band edges over many further k-points): 94 s on 16 vCPUs (AMD EPYC)."]}}